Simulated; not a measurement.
{"formula": "Zn2P2O7", "space_group": "C2", "property": "electric field gradients and quadrupole couplings", "method": {"name": "r²SCAN", "program": "dft", "known_error": "In our tests on 74 crystals, 83 quadrupole couplings of various elements lay typically 10% from the measured ones, and within 25% four times in five, though small ones can be far off."}, "notes": ["The gradients are for atoms at rest. Vzz is the tensor's principal value of largest size. A coupling is the size of eQVzz/h, for the isotope's tabulated quadrupole moment Q (Stone, IAEA, INDC(NDS)-0833, 2021). A site's number counts its element's sites in the structure's order.", "The remaining notes are on the crystal's structure and ground state.", "The gap in r²SCAN is typically 20 to 30% too narrow, by our tests."], "caution": "Some of these results are doubtful; see the notes after them.", "values": {"sites": {"Zn": {"Vzz_1e21_V_per_m2": 5.52, "asymmetry": 0.89, "Vzz_axis": "at 73° to its shortest bond (to O)", "isotope": "67Zn", "quadrupole_coupling_size_MHz": 16.3, "highest_NQR_line_MHz": 4.39}, "P": {"Vzz_1e21_V_per_m2": 4.6, "asymmetry": 0.86}, "O1": {"Vzz_1e21_V_per_m2": 12.9, "asymmetry": 0.65, "isotope": "17O", "quadrupole_coupling_size_MHz": 7.97, "highest_NQR_line_MHz": 2.23}, "O2": {"Vzz_1e21_V_per_m2": 10.3, "asymmetry": 0.22, "isotope": "17O", "quadrupole_coupling_size_MHz": 6.39, "highest_NQR_line_MHz": 1.9}, "O3": {"Vzz_1e21_V_per_m2": -9.37, "asymmetry": 0.89, "isotope": "17O", "quadrupole_coupling_size_MHz": 5.8, "highest_NQR_line_MHz": 1.56}, "O4": {"Vzz_1e21_V_per_m2": 9.68, "asymmetry": 0.44, "isotope": "17O", "quadrupole_coupling_size_MHz": 5.99, "highest_NQR_line_MHz": 1.74}}}, "structure": {"cell": {"a": 9.489, "b": 5.047, "c": 7.003, "beta": 110.3}, "sites": [["Zn", "4c", 0.2253, 0, 0.6559], ["P", "4c", 0.0644, 0.984, 0.2114], ["O", "2a", 0, 0.147, 0], ["O", "4c", 0.0621, 0.8792, 0.7279], ["O", "4c", 0.1584, 0.1854, 0.3738], ["O", "4c", 0.1621, 0.7699, 0.1739]], "relaxed_in": "r²SCAN", "starting_structure": "a calculated one from the Open Quantum Materials Database"}, "ground_state": {"method": "r²SCAN", "program": "dft", "energy_above_hull_meV_per_atom": 57, "magnetic_order": "none"}, "notes_on_the_results": {"notes": ["Where the asymmetry is near 1, Vzz's sign and axis say little.", "The remaining notes are on the crystal's structure and ground state.", "The crystal lies 57 meV per atom above another structure of this formula, one from the Materials Project in space group Pbcm.", "Another structure of this formula, a measured one (COD 2310787) in space group C2/c, lies 54 meV per atom below the crystal."]}, "run_times": {"this_property": ["r²SCAN single point with electric field gradients (11 atoms, 240 k-points): 12 s on 4 vCPUs (AMD EPYC)."]}}